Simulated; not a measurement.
{"formula": "Ca2CuAuSb2", "space_group": "Pm", "property": "Bader charges", "method": {"name": "r²SCAN, with Bader's analysis of the density", "program": "our DFT code", "known_error": "In our tests on over 100 crystals, our DFT code's and VASP's mean charges of an element differed by 0.01 e in the median, and by about 0.3 e at most, in perchlorates, where our DFT code's match a calculation with all the electrons."}, "notes": ["Sites are numbered by element in the order of the structure's list, and are given only where an element's atoms differ by 0.05 e or more.", "A Bader charge is not an oxidation state: in a salt it's usually smaller, and in an alloy it also counts how the atoms share the space.", "Our own script averages the atoms' charges, and gives any maximum of the density on a bond between two like atoms of a non-metal or metalloid to those atoms.", "Electrons between the atoms, as in an electride, count as an atom's unless the density has a maximum there.", "The values leave out spin–orbit coupling."], "caution": "The crystal's structure or ground state is in some doubt; see the notes after the results.", "structure": {"cell": {"a": 8.144, "b": 4.694, "c": 15.562, "beta": 99.89}, "sites": [["Ca", "1a", 0, 0, 0], ["Ca", "1a", 0.245, 0, 0.7521], ["Ca", "1a", 0.4927, 0, 0.5029], ["Ca", "1a", 0.7458, 0, 0.2437], ["Ca", "1b", 0.0008, 0.5, 0.5027], ["Ca", "1b", 0.2443, 0.5, 0.2445], ["Ca", "1b", 0.4981, 0.5, 0.0019], ["Ca", "1b", 0.7536, 0.5, 0.7529], ["Cu", "1a", 0.1826, 0, 0.5651], ["Cu", "1a", 0.6865, 0, 0.0574], ["Cu", "1a", 0.9353, 0, 0.8144], ["Cu", "1b", 0.1828, 0.5, 0.058], ["Au", "1a", 0.4353, 0, 0.3135], ["Au", "1b", 0.4375, 0.5, 0.8137], ["Au", "1b", 0.6852, 0.5, 0.5638], ["Au", "1b", 0.9342, 0.5, 0.3133], ["Sb", "1a", 0.1228, 0, 0.3796], ["Sb", "1a", 0.3701, 0, 0.1185], ["Sb", "1a", 0.6335, 0, 0.8783], ["Sb", "1a", 0.8823, 0, 0.6305], ["Sb", "1b", 0.1163, 0.5, 0.8775], ["Sb", "1b", 0.3631, 0.5, 0.6241], ["Sb", "1b", 0.6218, 0.5, 0.3745], ["Sb", "1b", 0.8714, 0.5, 0.1186]], "relaxed_in": "r²SCAN", "starting_structure": "a calculated one from the Open Quantum Materials Database"}, "values": {"mean_charges_e": {"Ca": 1.4, "Cu": -0.36, "Au": -1.0, "Sb": -0.72}, "charges_of_unlike_sites_e": {"Sb1": -0.54, "Sb2": -0.94, "Sb3": -0.68, "Sb4": -0.72, "Sb5": -0.87, "Sb6": -0.72, "Sb7": -0.33, "Sb8": -0.92}, "mean_basin_volumes_Å3": {"Ca": 13.7, "Cu": 18.7, "Au": 27.9, "Sb": 36.2}}, "ground_state": {"method": "r²SCAN", "program": "our DFT code", "energy_above_hull_meV_per_atom": 49, "magnetic_order": "none"}, "notes_on_the_results": {"notes": ["The remaining notes are on the crystal's structure and ground state.", "The ground state's bands, in r²SCAN, touch or overlap only slightly, and that functional can close a real gap."]}, "run_times": {"this_property": ["Our DFT code, r²SCAN single point with Bader charges (24 atoms, 162 k-points): 1.7 min on 16 vCPUs (Intel Xeon)."]}}